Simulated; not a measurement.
{"formula": "Cr3V(PO4)6", "space_group": "P1", "property": "relaxed structure and formation energy", "method": {"name": "r²SCAN+U (U = 1 eV on Cr and 1 eV on V)", "program": "dft", "known_error": "On oxides and halides with a U in our tests, it missed measured formation enthalpies by 0.03 eV per atom and volumes by 1% on average. Its competing phases and elements may have used any of our builds. Put on one zero, their energies agreed within 0.13 meV per atom in nine of ten, but about one magnetic run in fifty ended in another state."}, "notes": ["A learned potential took the relaxation's first steps, and DFT finished it. No distortion of lower symmetry was looked for, except any that an order of spins or orbitals brings, so the crystal may be unstable against one.", "The hull is built from a list of measured and predicted phases of these elements, in the same method. Most of those were relaxed by a learned potential and then loosely by DFT, which in a few left the potential's cell as it was.", "The energies of the metals with a U, and of O₂, F₂ and Cl₂, each have a shift that is fitted to measured formation enthalpies.", "A label such as Cr1 counts that element's sites, in the structure's order.", "The formation energy is relative to Cr's fitted energy, V's fitted energy, black P (measured enthalpies usually start from red P or else from white P, which lies higher) and O₂'s fitted energy.", "r²SCAN+U can choose the wrong magnetic order, or give one to a crystal that really has none.", "With a U, an order of the d orbitals can distort a crystal far more than it really does."], "caution": "Some of these results are doubtful; see the notes after them.", "values": {"formation_energy_eV_per_atom": -2.235, "energy_above_hull_meV_per_atom": 61, "band_gap_eV": 0.17, "gap_is_direct": false, "least_direct_gap_eV": 0.21, "density_g_per_cm3": 3.09, "volume_Å3_per_atom": 12.29, "magnetic_order": "ferromagnetic", "kind_of_order_is_decided_in_this_method": true, "net_moment_μB_per_formula_unit": 5.0, "dimensions_of_bonding": 3, "is_polar": true, "nearest_neighbours_Å": {"P–O": 1.51, "Cr–O": 1.8, "V–O": 1.82}, "neighbours": {"Cr1 and Cr3": "6 O at 1.87 to 1.94 Å [CrO₆ octahedron]", "Cr2": "6 O at 1.80 to 1.90 Å [CrO₆ octahedron, angles 87 to 94°]", "V": "6 O (3 at 1.82, 1 at 1.87 and 2 at 1.88 Å) [VO₆ octahedron]", "P1, P2, P3, P4, P5 and P6": "4 O at 1.51 to 1.55 Å", "O1, O2, O3, O4, O5, O6, O9, O10, O12, O13, O15, O18, O19, O20, O21, O22, O23 and O24": "1 P at 1.51 to 1.55 Å and 1 Cr at 1.80 to 1.94 Å (P–O–Cr 137 to 158°)", "O7, O8, O11, O14, O16 and O17": "1 P at 1.53 to 1.55 Å and 1 V at 1.82 to 1.88 Å (P–O–V 144 to 159°)"}, "lowest_mixture_of_other_formulas": [{"formula": "Cr2P4O13", "space_group": "P2_1/c", "share_of_atoms": 0.559, "formation_energy_eV_per_atom": -2.445, "structure_is_from": "the Materials Project"}, {"formula": "VO(PO4)", "space_group": "P4/n", "share_of_atoms": 0.206, "formation_energy_eV_per_atom": -2.397, "structure_is_from": "the Materials Project"}, {"formula": "CrPO4", "space_group": "Imma", "share_of_atoms": 0.176, "formation_energy_eV_per_atom": -2.47, "structure_is_from": "the Materials Project"}, {"formula": "O2", "share_of_atoms": 0.059}], "energy_above_that_mixture_meV_per_atom": 61}, "structure": {"cell": {"a": 8.207, "b": 8.228, "c": 8.561, "alpha": 61.3, "beta": 89.78, "gamma": 60.1}, "sites": [["Cr", "1a", 0, 0, 0], ["Cr", "1a", 0.2204, 0.5629, 0.6509], ["Cr", "1a", 0.717, 0.5733, 0.1379], ["V", "1a", 0.4931, 0.0106, 0.4843], ["P", "1a", 0.1074, 0.5078, 0.3139], ["P", "1a", 0.328, 0.7803, 0.8225], ["P", "1a", 0.3857, 0.7873, 0.3171], ["P", "1a", 0.6048, 0.0683, 0.8219], ["P", "1a", 0.8279, 0.0641, 0.3177], ["P", "1a", 0.8888, 0.5069, 0.8222], ["O", "1a", 0.09, 0.4586, 0.7913], ["O", "1a", 0.1205, 0.6832, 0.1479], ["O", "1a", 0.1675, 0.483, 0.4955], ["O", "1a", 0.1765, 0.9514, 0.8623], ["O", "1a", 0.1881, 0.9675, 0.1628], ["O", "1a", 0.2576, 0.6475, 0.8074], ["O", "1a", 0.2588, 0.2816, 0.3364], ["O", "1a", 0.3527, 0.9137, 0.6347], ["O", "1a", 0.3547, 0.6605, 0.5054], ["O", "1a", 0.4541, 0.287, 0.8086], ["O", "1a", 0.4604, 0.9155, 0.3409], ["O", "1a", 0.5279, 0.6113, 0.9755], ["O", "1a", 0.5399, 0.6128, 0.2867], ["O", "1a", 0.5439, 0.0897, 0.6403], ["O", "1a", 0.5941, 0.8868, 0.9871], ["O", "1a", 0.6234, 0.1157, 0.34], ["O", "1a", 0.7262, 0.7222, 0.6412], ["O", "1a", 0.8069, 0.0298, 0.8454], ["O", "1a", 0.8366, 0.2613, 0.2746], ["O", "1a", 0.8431, 0.024, 0.1593], ["O", "1a", 0.875, 0.3159, 0.8546], ["O", "1a", 0.8851, 0.5372, 0.9836], ["O", "1a", 0.9021, 0.5493, 0.2887], ["O", "1a", 0.9845, 0.8568, 0.5025]], "relaxed_in": "r²SCAN+U (U = 1 eV on Cr and 1 eV on V)", "before_relaxation": {"source": "a calculated one from the Materials Project", "space_group": "R3", "cell": {"a": 8.552, "c": 21.743}, "sites": [["Cr", "3a", 0, 0, 0], ["Cr", "3a", 0, 0, 0.2147], ["Cr", "3a", 0, 0, 0.4997], ["V", "3a", 0, 0, 0.7164], ["P", "9b", 0.0001, 0.2839, 0.6072], ["P", "9b", 0.0015, 0.7176, 0.1074], ["O", "9b", 0.0284, 0.8286, 0.0491], ["O", "9b", 0.0276, 0.8355, 0.7655], ["O", "9b", 0.0288, 0.2001, 0.549], ["O", "9b", 0.0303, 0.1949, 0.2687], ["O", "9b", 0.1639, 0.7005, 0.8319], ["O", "9b", 0.1664, 0.4734, 0.3318], ["O", "9b", 0.1662, 0.6928, 0.1134], ["O", "9b", 0.1669, 0.4736, 0.6131]]}}, "notes_on_the_results": {"notes": ["The crystal's relaxation began in space group R3 with 34 atoms in the primitive cell, and didn't keep that symmetry.", "Through its 6 O, each Cr shares corners with 6 P. Through its 6 O, V shares corners with 6 P. Through its 4 O, each P shares corners with 3 Cr and 1 V.", "Without a learned potential's first steps, DFT ends in a similar structure, which isn't clearly lower.", "No other structure of this formula was found to lie lower.", "Occupations of the d shells' natural orbitals, out of 1 for each spin, with U = 1 eV on Cr and 1 eV on V: Cr2, majority 0.96, 0.59, 0.54, 0.40, 0.36 and minority 0.34, 0.32, 0.23, 0.22, 0.17; Cr1, majority 0.95, 0.94, 0.46, 0.36, 0.35 and minority 0.30, 0.29, 0.18, 0.13 × 2; Cr3, majority 0.96, 0.95, 0.44, 0.37, 0.33 and minority 0.30, 0.29, 0.18, 0.13 × 2; V, majority 0.34 × 2, 0.30, 0.29, 0.28 and minority 0.34 × 2, 0.27 × 3.", "The electrons with a U may settle in several states, and this is the lowest that a search found in this cell. The orbitals with a U have less symmetry than the starting structure, and the atoms were free to follow.", "The band gap is indirect, from the zone-boundary point k = (0, 0.5, 0) to a point near k = (0.49, 0.24, −0.02). Both edges of the gap belong to the majority spin. The least direct gap within one spin lies at a point near k = (0.61, 0.29, −0.01). Here k is in the reciprocal axes of the conventional cell.", "In our tests on oxides of tetravalent or pentavalent Cr, so narrow a gap in r²SCAN with a U was typically a quarter of HSE06's. So it may be several times too narrow, though the only one that we could set against measurement was too wide."]}, "run_times": {"relaxation_and_ground_state": ["The learned potential PET-OMat, first guess at the structure, which DFT may not use (34 atoms): 31 s on 4 vCPUs (AMD EPYC).", "r²SCAN+U single point, 13 runs (34 atoms, 3×3×3 k-mesh, spin-polarised): 27 s to 8.6 min each on 4 vCPUs, summing to 34 min.", "r²SCAN+U single point, 5 runs (34 atoms, 3×3×3 k-mesh, spin-polarised): 23 to 39 s each on 16 vCPUs (AMD EPYC), summing to 2.5 min.", "r²SCAN+U single point (34 atoms, 128 k-points, spin-polarised): 5 s on one H100 GPU.", "r²SCAN+U search for the lowest filling of the orbitals, 5 runs (34 atoms, spin-polarised, light settings): from 39 s to 12 min (both of those: 9 k-points) on 4 vCPUs, summing to 25 min.", "r²SCAN+U relaxation, 4 runs (34 atoms, spin-polarised): from 81 s (48 k-points, 6 steps) to 7.5 min (120 k-points, 18 steps) on 16 vCPUs (AMD EPYC), summing to 17 min.", "r²SCAN+U single point, 71 runs: from 11 s (34 atoms, 4×4×4 k-mesh, light settings) to 3.5 min (34 atoms, 192 k-points, spin-polarised) on 16 vCPUs (AMD EPYC), summing to 71 min.", "r²SCAN+U single point, 7 runs (34 atoms, 16 k-points, spin-polarised, light settings): 20 to 53 s each on 4 vCPUs (AMD EPYC), summing to 4.5 min.", "r²SCAN+U relaxation, 8 runs (spin-polarised): from 33 s (34 atoms, 4×4×4 k-mesh, 3 steps) to 4.2 min (68 atoms, 24 k-points, 15 steps) on 16 vCPUs (AMD EPYC), summing to 16 min.", "r²SCAN+U single point, 5 runs (spin-polarised, light settings): from 46 s (34 atoms, 4×4×4 k-mesh) to 18 min (136 atoms, 16 k-points) on 16 vCPUs (AMD EPYC), summing to 32 min.", "r²SCAN+U single point with band energies, 2 runs (34 atoms, 120 k-points, spin-polarised): 1.9 min (bands at 38 k-points) and 2.9 min (bands at 232 k-points) on 16 vCPUs (AMD EPYC).", "Together these used 42 vCPU-hours and 5 s of an H100."]}}